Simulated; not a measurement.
{"material": "ZrZn₂ on ZnO(0001)", "family": "contacts to zinc oxide and gallium oxide", "design": {"semiconductor": "ZnO", "face": "(0001)", "contact": "ZrZn2"}, "name": "ZrZn₂ on ZnO(0001)", "semiconductor": "ZnO", "semiconductor_face": "(0001)", "contact": "ZrZn2", "contact_structure": "relaxed from COD 1540924", "contact_space_group": "Fd-3m", "spin": "none, so any magnetic order is left out", "terminating_element": null, "segregated_element": null, "method": "Periodic cells of alternating semiconductor and contact, each with two interfaces and its own orientation of the contact, which takes the strain. The learned potential PET-MAD chose each cell's endings and arrangement. Our DFT code then relaxed all but the semiconductor's middle in r²SCAN (PAW, 480 eV). A barrier joins r²SCAN's Fermi level to the bulk's HSE06 band edges through the electrostatic potential in that middle, with spin–orbit coupling in the valence edge. It is the named face's, and the interface energy is the mean of that face's and the opposite one's. The interface energy is against the bulk semiconductor and the strained contact, whose strain energy is the learned potential's, at the chemical potentials given, and against the pure element for any added atoms. A relaxation has settled once its forces are under 0.12 eV/Å and the next step promises under 0.03 eV, or once they are under 0.35 eV/Å and two steps have gained under 0.03 eV.", "check_against_measurements": {"summary": "This method failed its comparison with measurements on such contacts. Against published electron barriers of 28 contacts on ZnO and β-Ga₂O₃, it was 0.57 eV off (root mean square), and 0.28 eV too low on average. The difference between two contacts was 0.75 eV off, which is worse than the 0.25 eV of predicting none, as it makes barriers vary with the metal far more than measured ones do. Compounds and interface energies are unchecked. That comparison came before the search was made to favour stoichiometric faces, and a rerun of most of its cases was still worse than predicting none. The calculated gaps of ZnO and β-Ga₂O₃ are only 2.50 and 4.19 eV, against a measured 3.35 (as quoted in Allen's thesis, University of Canterbury, 2008) and 4.88 (as quoted by Mock et al., Physical Review B 96, 245205, 2017), so hole barriers are probably too low. So these values are this method's, and aren't known to be a real contact's.", "properties": {}}, "notes": ["on this polar face the barrier is rough, as the potential's slope in the semiconductor's middle is followed in a straight line to the face", "every interface is clean and at 0 K; the search lets the outer 3 to 4 Å of each crystal mix, which for a reactive metal can take up most or all of the contact, as that may be only 11 Å thick", "the search is short and can miss the lowest arrangement, and the barriers have no image lowering or band bending", "the k-mesh is shifted to leave out the zone's centre, so states at a band's very edge aren't sampled; a negative barrier means that the Fermi level lies in the band, and its size is rough", "VASP supplied the band edges' small steps from the k-mesh to the true extrema, and the spin–orbit shift", "the search could add or remove outer atoms, so the element that meets the contact needn't be the one that usually ends this face"], "caution": "Some of these results are doubtful; see the notes after them.", "electron_barrier_eV": -1.11, "hole_barrier_eV": 3.61, "hse06_band_gap_eV": 2.5, "interface_energy_J_per_m2": -1.78, "values_are": "means over the cells", "cells_without_a_result": 0, "barrier_standard_error_eV": 0.27, "barrier_standard_error_is": "from the 0.27 eV by which such a contact's cells usually scatter", "chemical_potentials_against_the_elements_eV": {"Zn": -0.25, "O": -3.02, "Zr": -0.5}, "cells": [{"contact_face": "(111)", "contact_strains_percent": [-4.7, -4.7], "area_angstrom2": 63.6, "formula": "O62Zn91Zr24", "electron_barrier_eV": -1.11, "hole_barrier_eV": 3.61, "interface_energy_J_per_m2": -1.78, "rough_electron_barrier_at_the_opposite_face_eV": 0.2, "depth_of_the_deepest_atom_whose_bonding_differs_from_the_bulks_angstrom": 5.5, "k_mesh": [4, 4, 1], "largest_force_eV_per_angstrom": 0.256, "relaxation_settled": false, "thickest_mixed_layer_angstrom": 2.0, "contact_atoms": 60, "contact_atoms_over_3.6_angstrom_from_the_semiconductors": 31, "structure_from_the_learned_potential": {"lattice_angstrom": [[-1.619, 8.415, 0.0], [-6.478, -5.61, 0.0], [3.418, 0.645, 38.434]], "species": ["Zr", "Zr", "Zr", "Zn", "Zn", "Zn", "Zn", "Zn", "Zn", "Zn", "Zn", "Zn", "Zr", "Zn", "Zr", "Zn", "Zr", "O", "O", "O", "O", "O", "O", "Zr", "Zn", "Zn", "Zn", "Zn", "O", "O", "O", "O", "O", "O", "O", "Zn", "Zn", "Zn", "Zn", "Zn", "Zn", "Zn", "O", "O", "O", "O", "O", "O", "O", "Zn", "Zn", "Zn", "Zn", "Zn", "Zn", "Zn", "O", "O", "O", "O", "O", "O", "O", "Zn", "Zn", "Zn", "Zn", "Zn", "Zn", "Zn", "O", "O", "O", "O", "O", "O", "O", "Zn", "Zn", "Zn", "Zn", "Zn", "Zn", "Zn", "O", "O", "O", "O", "O", "O", "O", "Zn", "Zn", "Zn", "Zn", "Zn", "Zn", "Zn", "O", "O", "O", "O", "O", "O", "O", "Zn", "Zn", "Zn", "Zn", "Zn", "Zn", "Zn", "Zn", "Zn", "Zn", "Zn", "O", "Zn", "Zn", "O", "O", "Zn", "Zr", "O", "O", "O", "Zr", "Zr", "O", "O", "O", "O", "O", "Zr", "Zr", "Zr", "Zr", "O", "O", "O", "Zn", "Zr", "Zn", "Zn", "Zn", "Zn", "Zn", "Zn", "Zn", "Zn", "Zn", "Zn", "Zn", "Zr", "Zr", "Zr", "Zn", "Zn", "Zn", "Zr", "Zr", "Zr", "Zn", "Zn", "Zn", "Zn", "Zn", "Zn", "Zn", "Zn", "Zn", "Zr", "Zr", "Zr", "Zn", "Zn", "Zn"], "cartesian_positions_angstrom": [[-5.329, -0.266, -15.883], [-0.506, 0.636, -15.762], [-3.685, 4.41, -15.688], [-1.235, 4.835, -14.354], [-4.523, 2.06, -14.367], [-6.141, 3.884, -14.365], [-3.71, -2.086, -14.31], [-6.929, 1.573, -14.28], [-6.17, -2.65, -14.24], [-2.89, 6.741, -14.143], [-2.107, 2.539, -14.158], [-2.893, 0.213, -14.129], [-5.418, -0.043, -12.444], [-4.658, -3.016, -12.223], [-0.201, 0.448, -12.138], [-2.944, -1.268, -11.91], [-2.14, 5.276, -11.677], [-6.787, -0.842, -11.24], [-1.325, 1.592, -11.046], [-6.571, 3.773, -11.138], [-4.953, 1.331, -10.983], [-1.615, 7.155, -10.864], [-3.294, 3.814, -10.858], [-3.123, 1.9, -10.358], [-4.839, 4.934, -10.164], [-4.674, -1.285, -10.008], [-6.442, 2.166, -9.984], [-1.804, -1.093, -9.852], [-3.242, 1.843, -8.347], [-4.874, 4.657, -8.243], [-6.448, 1.887, -8.118], [-4.876, -0.945, -8.156], [-1.668, 4.692, -8.189], [-6.474, -3.77, -8.101], [-1.62, -0.926, -8.0], [-6.567, -0.032, -7.566], [-1.493, 2.885, -7.583], [-4.909, -2.871, -7.505], [-3.217, 5.535, -7.471], [-6.462, -5.551, -7.448], [-4.837, 2.83, -7.486], [-3.283, -0.004, -7.453], [-4.85, -2.801, -5.539], [-6.476, -0.002, -5.576], [-3.251, 0.022, -5.529], [-4.841, 2.804, -5.56], [0.008, -0.011, -5.489], [-1.628, 2.811, -5.586], [-3.256, 5.605, -5.518], [-6.491, -3.731, -4.91], [-1.615, 4.672, -4.909], [-4.878, -0.936, -4.901], [-6.467, 1.849, -4.901], [-1.624, -0.939, -4.898], [-3.214, 1.892, -4.891], [-4.87, 4.675, -4.887], [-6.478, -3.74, -2.929], [-1.619, 4.675, -2.929], [-4.858, -0.935, -2.929], [-6.478, 1.87, -2.929], [-1.619, -0.935, -2.929], [-3.239, 1.87, -2.929], [-4.858, 4.675, -2.929], [-4.858, -2.805, -2.296], [-6.478, 0.0, -2.296], [-3.239, 0.0, -2.296], [-4.858, 2.805, -2.296], [0.0, 0.0, -2.296], [-1.619, 2.805, -2.296], [-3.239, 5.61, -2.296], [-4.858, -2.805, -0.316], [-6.478, 0.0, -0.316], [-3.239, 0.0, -0.316], [-4.858, 2.805, -0.316], [0.0, 0.0, -0.316], [-1.619, 2.805, -0.316], [-3.239, 5.61, -0.316], [-6.478, -3.74, 0.316], [-1.619, 4.675, 0.316], [-4.858, -0.935, 0.316], [-6.478, 1.87, 0.316], [-1.619, -0.935, 0.316], [-3.239, 1.87, 0.316], [-4.858, 4.675, 0.316], [-6.478, -3.74, 2.296], [-1.619, 4.675, 2.296], [-4.858, -0.935, 2.296], [-6.478, 1.87, 2.296], [-1.619, -0.935, 2.296], [-3.239, 1.87, 2.296], [-4.858, 4.675, 2.296], [-4.858, -2.805, 2.929], [-6.478, 0.0, 2.929], [-3.239, 0.0, 2.929], [-4.858, 2.805, 2.929], [0.0, 0.0, 2.929], [-1.619, 2.805, 2.929], [-3.239, 5.61, 2.929], [-4.843, -2.789, 4.86], [-6.485, -0.007, 4.97], [-3.232, 0.028, 4.949], [-4.908, 2.754, 4.929], [-0.008, 0.085, 4.993], [-1.567, 2.775, 4.914], [-3.253, 5.581, 4.967], [-6.428, -3.642, 5.805], [-1.569, 4.617, 5.651], [-4.85, -0.953, 5.661], [-6.542, 1.865, 5.6], [-1.592, -0.944, 5.242], [-3.224, 1.926, 5.339], [-4.967, 4.644, 5.596], [-3.324, 4.45, 7.439], [-5.256, -2.355, 7.782], [-6.048, 0.112, 8.047], [-3.44, -0.701, 7.853], [-6.669, 1.976, 7.662], [-5.704, 3.724, 7.962], [-1.121, 3.772, 8.123], [-1.868, -1.83, 8.419], [-2.943, 1.006, 8.528], [-1.892, 7.638, 8.572], [-4.149, 5.269, 9.936], [-1.206, 3.113, 10.021], [-0.518, 0.501, 10.069], [-5.761, 3.753, 10.039], [-2.553, 1.512, 10.329], [-5.785, -3.331, 10.425], [-3.974, -2.247, 10.934], [-4.616, 1.095, 10.965], [-2.4, 5.95, 10.874], [-3.485, 3.517, 11.05], [-2.516, -0.221, 11.62], [-0.607, -0.664, 11.923], [-5.258, 2.782, 11.975], [-1.76, 4.231, 12.046], [-4.468, -0.534, 12.187], [-6.119, -1.826, 12.036], [-5.522, -4.727, 12.206], [-1.475, 2.107, 12.402], [-6.809, 0.733, 13.497], [-6.359, -3.381, 13.625], [-2.824, 6.042, 14.26], [-4.534, 1.3, 14.377], [-3.781, 3.718, 14.509], [-0.545, -0.091, 15.259], [-1.415, 4.143, 15.36], [-2.988, -0.577, 15.383], [-5.417, -1.019, 15.337], [-6.152, 3.152, 15.381], [-3.78, -2.899, 15.353], [-2.236, 1.836, 15.571], [-7.057, 0.91, 15.898], [-4.573, 1.314, 17.205], [-6.219, -3.406, 16.91], [-3.049, 5.972, 17.128], [-1.882, 0.347, 17.614], [-5.138, 4.096, 17.575], [-6.756, -0.642, 17.688], [-7.313, 2.26, 18.278], [-2.427, 3.179, 18.24], [-4.08, -1.511, 18.189], [-3.258, 0.828, 19.833], [-4.878, -3.837, 19.823], [-1.638, 5.52, 19.854], [-1.647, -1.037, 19.833], [-4.879, 2.71, 19.856], [-6.489, -1.966, 19.846], [-0.829, 1.308, 19.827], [-4.076, 5.041, 19.817], [-5.686, 0.366, 19.873], [-7.3, 2.23, 21.479], [-2.448, 3.196, 21.412], [-4.068, -1.513, 21.44], [-4.608, 1.312, 22.028], [-6.21, -3.367, 22.012], [-3.008, 5.977, 22.016]]}, "structure_relaxed_in_r2scan": {"lattice_angstrom": [[-1.619, 8.415, 0.0], [-6.478, -5.61, 0.0], [3.296, 0.735, 38.084]], "species": ["Zr", "Zr", "Zr", "Zn", "Zn", "Zn", "Zn", "Zn", "Zn", "Zn", "Zn", "Zn", "Zr", "Zn", "Zr", "Zn", "Zr", "O", "O", "O", "O", "O", "O", "Zr", "Zn", "Zn", "Zn", "Zn", "O", "O", "O", "O", "O", "O", "O", "Zn", "Zn", "Zn", "Zn", "Zn", "Zn", "Zn", "O", "O", "O", "O", "O", "O", "O", "Zn", "Zn", "Zn", "Zn", "Zn", "Zn", "Zn", "O", "O", "O", "O", "O", "O", "O", "Zn", "Zn", "Zn", "Zn", "Zn", "Zn", "Zn", "O", "O", "O", "O", "O", "O", "O", "Zn", "Zn", "Zn", "Zn", "Zn", "Zn", "Zn", "O", "O", "O", "O", "O", "O", "O", "Zn", "Zn", "Zn", "Zn", "Zn", "Zn", "Zn", "O", "O", "O", "O", "O", "O", "O", "Zn", "Zn", "Zn", "Zn", "Zn", "Zn", "Zn", "Zn", "Zn", "Zn", "Zn", "O", "Zn", "Zn", "O", "O", "Zn", "Zr", "O", "O", "O", "Zr", "Zr", "O", "O", "O", "O", "O", "Zr", "Zr", "Zr", "Zr", "O", "O", "O", "Zn", "Zr", "Zn", "Zn", "Zn", "Zn", "Zn", "Zn", "Zn", "Zn", "Zn", "Zn", "Zn", "Zr", "Zr", "Zr", "Zn", "Zn", "Zn", "Zr", "Zr", "Zr", "Zn", "Zn", "Zn", "Zn", "Zn", "Zn", "Zn", "Zn", "Zn", "Zr", "Zr", "Zr", "Zn", "Zn", "Zn"], "cartesian_positions_angstrom": [[-5.365, -0.319, -15.817], [-0.603, 0.578, -15.652], [-3.755, 4.27, -15.611], [-1.32, 4.763, -14.2], [-4.592, 1.973, -14.246], [-6.234, 3.815, -14.251], [-3.788, -2.182, -14.222], [-7.01, 1.504, -14.23], [-6.236, -2.687, -14.213], [-2.977, 6.626, -14.036], [-2.181, 2.449, -14.01], [-2.956, 0.123, -14.056], [-5.44, -0.151, -12.432], [-4.694, -3.135, -12.113], [-0.423, 0.357, -12.048], [-2.985, -1.373, -11.815], [-2.077, 5.136, -11.475], [-6.675, -0.912, -11.001], [-1.401, 1.878, -11.304], [-6.791, 3.707, -11.133], [-4.98, 1.286, -11.03], [-1.653, 7.053, -10.783], [-3.356, 3.756, -10.695], [-3.139, 1.789, -10.401], [-4.685, 5.073, -10.031], [-4.965, -1.47, -10.009], [-6.444, 2.129, -10.026], [-1.822, -1.012, -9.813], [-3.228, 1.811, -8.352], [-4.87, 4.653, -8.146], [-6.436, 1.888, -8.138], [-4.898, -0.975, -8.165], [-1.665, 4.686, -8.187], [-6.478, -3.76, -8.106], [-1.606, -0.948, -7.941], [-6.565, -0.025, -7.578], [-1.531, 2.864, -7.604], [-4.909, -2.882, -7.471], [-3.203, 5.532, -7.444], [-6.446, -5.551, -7.466], [-4.81, 2.797, -7.506], [-3.293, -0.032, -7.483], [-4.853, -2.807, -5.509], [-6.479, -0.004, -5.579], [-3.258, 0.011, -5.542], [-4.84, 2.791, -5.561], [0.013, -0.011, -5.492], [-1.633, 2.802, -5.586], [-3.25, 5.596, -5.487], [-6.5, -3.737, -4.911], [-1.608, 4.66, -4.911], [-4.878, -0.934, -4.902], [-6.467, 1.848, -4.905], [-1.624, -0.938, -4.909], [-3.217, 1.877, -4.896], [-4.868, 4.658, -4.89], [-6.478, -3.74, -2.929], [-1.619, 4.675, -2.929], [-4.858, -0.935, -2.929], [-6.478, 1.87, -2.929], [-1.619, -0.935, -2.929], [-3.239, 1.87, -2.929], [-4.858, 4.675, -2.929], [-4.858, -2.805, -2.296], [-6.478, 0.0, -2.296], [-3.239, 0.0, -2.296], [-4.858, 2.805, -2.296], [0.0, 0.0, -2.296], [-1.619, 2.805, -2.296], [-3.239, 5.61, -2.296], [-4.858, -2.805, -0.316], [-6.478, 0.0, -0.316], [-3.239, 0.0, -0.316], [-4.858, 2.805, -0.316], [0.0, 0.0, -0.316], [-1.619, 2.805, -0.316], [-3.239, 5.61, -0.316], [-6.478, -3.74, 0.316], [-1.619, 4.675, 0.316], [-4.858, -0.935, 0.316], [-6.478, 1.87, 0.316], [-1.619, -0.935, 0.316], [-3.239, 1.87, 0.316], [-4.858, 4.675, 0.316], [-6.478, -3.74, 2.296], [-1.619, 4.675, 2.296], [-4.858, -0.935, 2.296], [-6.478, 1.87, 2.296], [-1.619, -0.935, 2.296], [-3.239, 1.87, 2.296], [-4.858, 4.675, 2.296], [-4.858, -2.805, 2.929], [-6.478, 0.0, 2.929], [-3.239, 0.0, 2.929], [-4.858, 2.805, 2.929], [0.0, 0.0, 2.929], [-1.619, 2.805, 2.929], [-3.239, 5.61, 2.929], [-4.861, -2.78, 4.857], [-6.503, 0.0, 4.92], [-3.227, 0.028, 4.95], [-4.833, 2.714, 4.93], [-0.001, 0.118, 5.017], [-1.603, 2.744, 4.932], [-3.286, 5.58, 4.966], [-6.426, -3.567, 5.813], [-1.577, 4.611, 5.567], [-4.885, -0.945, 5.633], [-6.513, 1.87, 5.537], [-1.582, -0.928, 5.23], [-3.198, 1.876, 5.642], [-4.991, 4.6, 5.491], [-3.319, 4.832, 7.321], [-5.184, -2.119, 7.924], [-5.982, 0.23, 8.097], [-3.419, -0.572, 7.621], [-6.58, 2.034, 7.561], [-5.611, 3.786, 7.814], [-1.113, 3.931, 7.946], [-1.834, -1.691, 8.1], [-3.05, 1.311, 7.962], [-1.817, 7.657, 8.404], [-4.427, 5.68, 9.88], [-1.383, 3.165, 9.721], [-0.703, 0.544, 9.723], [-5.931, 3.911, 9.725], [-2.734, 1.563, 9.887], [-6.025, -3.385, 10.316], [-4.112, -2.647, 11.394], [-4.697, 1.223, 10.708], [-2.53, 6.066, 10.686], [-3.643, 3.657, 10.662], [-2.84, -0.515, 10.712], [-0.993, -0.428, 11.78], [-5.342, 2.943, 11.635], [-1.983, 4.313, 11.694], [-4.62, -0.603, 11.824], [-6.389, -1.766, 11.757], [-5.678, -4.8, 11.924], [-1.561, 1.747, 11.878], [-7.092, 0.793, 13.214], [-6.535, -3.361, 13.404], [-3.103, 6.074, 13.944], [-4.814, 1.306, 14.038], [-3.958, 3.704, 14.093], [-0.723, -0.069, 14.948], [-1.602, 4.184, 14.906], [-3.186, -0.555, 14.615], [-5.601, -1.032, 15.085], [-6.327, 3.175, 15.099], [-3.963, -2.898, 15.141], [-2.431, 1.875, 15.218], [-7.224, 0.933, 15.603], [-4.727, 1.314, 16.898], [-6.452, -3.404, 16.644], [-3.234, 5.985, 16.829], [-2.091, 0.333, 17.252], [-5.351, 4.106, 17.314], [-6.959, -0.654, 17.376], [-7.493, 2.266, 18.003], [-2.666, 3.193, 17.923], [-4.295, -1.512, 17.89], [-3.451, 0.838, 19.536], [-5.07, -3.826, 19.563], [-1.837, 5.532, 19.553], [-1.839, -1.022, 19.532], [-5.07, 2.718, 19.583], [-6.694, -1.953, 19.574], [-1.029, 1.323, 19.523], [-4.272, 5.051, 19.525], [-5.875, 0.374, 19.572], [-7.466, 2.201, 21.213], [-2.667, 3.217, 21.124], [-4.238, -1.487, 21.143], [-4.806, 1.3, 21.768], [-6.407, -3.367, 21.736], [-3.198, 5.989, 21.728]]}}], "notes_on_the_results": {"known_limit": "This design's search didn't favour stoichiometric faces.", "notes": ["in cell 1 one or more of the contact's atoms have at least four O neighbours, as in their oxide, which the mixed layer's thickness can miss; the barrier is that of this reacted interface", "the relaxation of cell 1 stopped before it had settled, so those values aren't a fully relaxed interface's", "the chemical potentials given are in the middle of the range that the two crystals allow; the search could add or remove atoms at those, as if from a reservoir, and the interface energy includes what that gained; had the two crystals been their only source, with pure elements left over, the same cells would give about −1.2 J/m², or less if those elements reacted in turn", "at electron barriers under 0.37 eV the Fermi level is inside r²SCAN's own conduction band, whose electrons may hold the barrier up", "in its cell the two crystals have mixed, so the interface isn't abrupt: the barrier there is that of the mixed layer found, and not of the contact's own crystal and face, and the interface energy includes the heat of that reaction, as far as this thin cell and short search let it go"]}, "run_times": ["structure search with the learned potential PET-MAD (177 atoms): 710 s on 16 vCPUs (AMD EPYC).", "r²SCAN relaxation in our DFT code (177 atoms): 727 s on 16 vCPUs (AMD EPYC).", "r²SCAN single point in our DFT code (177 atoms): 995 s on 16 vCPUs (AMD EPYC)."]}